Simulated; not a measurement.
{"formula": "BaSb3", "space_group": "C2/m", "property": "surface energy and work function", "of": {"face": "(1 1 0)", "termination": "Sb, with Ba at 0.52 Å beneath it as cut"}, "method": {"name": "r²SCAN+rVV10 on a slab", "program": "dft", "known_error": "In our r²SCAN tests, work functions were 0.2 eV too low on average and up to 0.7 (37 faces of 16 crystals), and five elements' mean surface energies within 21% of measurement; compounds' are untested."}, "notes": ["The surface stress is rough: in our test on one face of a metal, it went from 0.8 to 1.9 N/m with the mesh and the thickness.", "The cut breaks 14.0 Ba–Sb (3.59 to 3.82 Å) and 2.3 Sb–Sb (2.85 Å) bonds per nm², for the two new faces together.", "The slab is bare and stoichiometric. A learned potential (PET-OMat) chose its cut and starting positions, from which r²SCAN+rVV10 relaxed it. A reconstruction may have been missed, and no other thickness was tried.", "The values leave out spin–orbit coupling."], "values": {"surface_energy_J_per_m2": 0.67, "work_function_eV": 3.6, "tensile_surface_stress_averaged_over_directions_N_per_m": 0.1, "outer_atoms_move_out_from_slab_middle_A": {"Sb": -0.27}}, "structure": {"cell": {"a": 10.831, "b": 8.559, "c": 6.502, "beta": 112.53}, "sites": [["Ba", "4i", 0.1636, 0, 0.323], ["Sb", "4i", 0.4877, 0, 0.7733], ["Sb", "8j", 0.1381, 0.2216, 0.7984]], "relaxed_in": "r²SCAN+rVV10", "starting_structure": "a calculated one from the Materials Project", "slab": {"atoms": 16, "thickness_A": 13.0, "surface_cell": {"a": 6.5, "b": 6.9, "gamma": 72.5}}}, "ground_state": {"method": "r²SCAN+rVV10", "program": "dft", "energy_above_hull_meV_per_atom": 0, "magnetic_order": "none"}, "run_times": {"this_property": ["The learned potential PET-OMat, first guess at the structure, which DFT may not use (8 atoms): 9 s on 4 vCPUs (Intel Xeon).", "The learned potential PET-OMat, screening and relaxations of candidate slabs, 3 runs (at most 112 atoms): from 27 s (1 face) to 2.5 min (12 faces) on 16 vCPUs, summing to 3.5 min.", "r²SCAN+rVV10 relaxation in a fixed cell, 3 runs (cell with vacuum): from 47 s (24 atoms, 36 k-points, 5 steps) to 50 s (24 atoms, 30 k-points, 7 steps) on 16 vCPUs (AMD EPYC), summing to 2.4 min.", "r²SCAN+rVV10 single point, 6 runs: from 21 s (8 atoms, 704 k-points) to 42 s (24 atoms, 63 k-points, cell with vacuum) on 16 vCPUs (AMD EPYC), summing to 3.1 min.", "Together these used 2.4 vCPU-hours.", "These runs were for 3 cuts of its faces together."]}}